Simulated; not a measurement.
{"formula": "Zr2TiPd3", "space_group": "Cmmm", "property": "orbital make-up of the electronic states", "method": {"name": "r²SCAN, with Löwdin's projections of the states", "program": "our DFT code", "known_error": "In our tests on 61 crystals, our DFT code and VASP agreed within 0.05 eV on a centre and 1 point on a share nine times in ten, but another choice of orbitals often changes a share by 10 to 60% of itself, and typically moves a centre by 0.1 eV, or by 0.3 for an early metal's d and 0.7 for a metal's p."}, "notes": ["Our DFT code projects the states on free atoms' orbitals, made orthogonal by Löwdin's method, and our own script averages over energy, so counts and shares are approximate.", "A shell's centre is the mean energy of the middle 80% of its filled states, over all its element's atoms, and its marks are the means around their 10% and 90% points. Its count includes its share of the bonds, so a formally empty shell has one too.", "Energies are from the Fermi level, and states are counted down to −12 eV, or −17 for Zr 4d and Ti 3d. A shell may have gaps between its marks, so its centre is a mean and needn't be a level. Weight in a distant band can pull a mark far out, and the centre too.", "Densities of states are of both spins, and are converged to about 5%, except beside narrow peaks and in dips. Those at the Fermi level are averaged over about 0.1 eV, so beside a steep edge they take in its tail.", "The rest of the states lies in shells that aren't named, such as most elements' outer s, or in no orbital, as between the atoms. Most metals' empty p shells aren't projected on, so their neighbours' counts and shares take in part of that weight."], "caution": "The crystal's structure or ground state is in some doubt; see the notes after the results.", "structure": {"cell": {"a": 4.45, "b": 14.398, "c": 3.318}, "sites": [["Zr", "4i", 0, 0.3263, 0], ["Ti", "2a", 0, 0, 0], ["Pd", "2c", 0.5, 0, 0.5], ["Pd", "4j", 0, 0.138, 0.5]], "relaxed_in": "r²SCAN", "starting_structure": "a calculated one from the Alexandria database"}, "values": {"filled_shells": {"Zr 4d": {"electrons_per_atom": 3.0, "centre_eV": -2.14, "lower_mark_eV": -4.8, "upper_mark_eV": -0.3}, "Ti 3d": {"electrons_per_atom": 2.7, "centre_eV": -2.39, "lower_mark_eV": -4.9, "upper_mark_eV": -0.3}, "Pd 4d": {"electrons_per_atom": 9.2, "centre_eV": -3.9, "lower_mark_eV": -5.0, "upper_mark_eV": -2.4}}, "states_at_the_fermi_level_per_eV_per_atom": 0.7, "mean_states_per_eV_per_atom_in_ranges_from_the_fermi_level": {"−1.5 to 0 eV": 0.7, "−0.3 to 0 eV": 0.77, "0 to 0.3 eV": 0.81, "0 to 1.5 eV": 1.16}, "shares_at_the_fermi_level_percent": {"Zr 4d": 46, "Ti 3d": 23, "Pd 4d": 15, "the rest": 16}, "states_at_the_fermi_level_per_eV_per_atom_of_its_element": {"Zr 4d": 0.96, "Ti 3d": 0.98, "Pd 4d": 0.21}}, "ground_state": {"method": "r²SCAN", "program": "our DFT code", "energy_above_hull_meV_per_atom": 92, "magnetic_order": "ferromagnetic", "kind_of_order_is_decided_in_this_method": false}, "notes_on_the_results": {"notes": ["Within 1.5 eV of the Fermi level the density of states, per eV and atom and averaged over about 0.1 eV, is highest (1.41) at +0.80 eV. Within 1.5 eV of the Fermi level it is lowest (0.47) at −1.35 eV.", "The remaining notes are on the crystal's structure and ground state.", "The magnetic order is undecided, since the lowest states are too close to rank with confidence. DFT often gives a metal weak moments that the real one lacks, so this one's may not be real."]}, "run_times": {"this_property": ["Our DFT code, r²SCAN single point with density of states (6 atoms, 704 k-points, 5,120-point k-mesh for the density of states, spin-polarised): 99 s on 16 vCPUs (Intel Xeon)."]}}